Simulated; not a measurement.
{"formula": "BaZrS3", "space_group": "Pnma", "property": "point defect", "of": {"defect": "S vacancy", "site": ["S", "4c", 0.4951, 0.25, 0.5633]}, "method": {"name": "HSE06 supercell at one k-point, with the atoms held where r²SCAN+rVV10 left them after a search in PBEsol, and corrected for its size", "program": "VASP 6.6.1, with our DFT code for the band gap and the permittivities, and pydefect 0.10.1 for the correction", "known_error": "Seven anion vacancies' levels were 0.5 eV from measured ones on average."}, "notes": ["Charges from +2 to 0 were calculated, in a supercell of 60 atoms whose images lie 10.0 Å apart. There, at one mean-value k-point, away from Γ, VASP relaxed seven defect structures with PBEsol, and then, with r²SCAN+rVV10, the best at each charge that the defect held. A relaxation stops, often at its first step in the second functional, once it is predicted to gain under 4 meV more in the first or 8 meV in the second, and that gain is counted. One that runs out of steps may have up to 50 meV left. The size correction (after Kumagai and Oba) uses a static permittivity of 59 to 66 by axis. Of two sites it is on the one that is lowest at a charge of +2, by 0.09 eV in PBEsol. Its other charges were started only there, and on another site its levels may differ.", "A shallow level's depth isn't the hybrid's own, since the model takes its mass and permittivity from the study in r²SCAN.", "The remaining notes are on the crystal's structure and ground state.", "The gap in r²SCAN+rVV10 is typically 20 to 30% too narrow, by our tests."], "caution": "Some of these results are doubtful; see the notes after them.", "values": {"host_band_gap_eV": 1.81, "stable_charges": [2, 1, 0], "further_charges_may_be_stable": true, "transition_levels": [{"charges": "+2/+1", "above_valence_band_eV": 1.81, "below_conduction_band_eV": 0.0, "kind": "shallow donor"}, {"charges": "+1/0", "above_valence_band_eV": 1.81, "below_conduction_band_eV": 0.0, "kind": "shallow donor"}]}, "structure": {"cell": {"a": 7.098, "b": 9.993, "c": 7.011}, "sites": [["Ba", "4c", 0.0467, 0.25, 0.4902], ["Zr", "4a", 0, 0, 0], ["S", "4c", 0.4951, 0.25, 0.5633], ["S", "8d", 0.2105, 0.533, 0.7105]], "relaxed_in": "r²SCAN+rVV10", "starting_structure": "a calculated one from the Materials Project"}, "ground_state": {"method": "r²SCAN+rVV10", "program": "our DFT code", "energy_above_hull_meV_per_atom": 0, "magnetic_order": "none"}, "notes_on_the_results": {"notes": ["VASP then ran HSE06 on two of the defect's structures and on the perfect cell, with the atoms held. Those are the states that were stable in r²SCAN or might become so, and the hybrid hasn't tested any other charge. The valence-band top is the perfect cell's highest level, moved by r²SCAN's step from its k-point to the true top, and the gap of 1.8 eV is HSE06's by our DFT code.", "As the Fermi level rises through the gap, the defect's charge goes from +2 to +1, then 0. (+2/+1) is shallow: no deeper state of its electron was found, and a hydrogen-like model with a calculated band mass of 0.36 free-electron masses binds it by under 0.01 eV. (+1/0) is shallow: no deeper state of its electron was found, and a hydrogen-like model with a calculated band mass of 0.36 free-electron masses binds it by under 0.01 eV. No negative state was found to be stable in the gap.", "Counting from the valence-band top, the study from r²SCAN+rVV10's energies, in the same gap, has (+2/+1) shallow, under 0.01 eV from the conduction-band bottom by a hydrogen-like model; (+1/0) shallow, under 0.01 eV from the conduction-band bottom by a hydrogen-like model.", "At a charge of +2, its 2 nearest Zr (at first 2.54 Å away) move about 0.15 Å outwards.", "In HSE06 some of the charge is in a band at a charge of +1, so that state is left out.", "No run was made at a negative charge, since the search stops where PBEsol shows no level of the defect's own for more electrons, so such a state isn't ruled out.", "These further numbers aren't settled. A state at a charge of +1 isn't counted, since some of the charge is in a band. If it is counted, then by HSE06's own states, at +2 and +1, (+2/+1) lies 0.32 eV inside the conduction band. The energy of so spread an electron depends on the cell. At its one k-point, the perfect crystal's lowest empty level lies 0.52 eV above the conduction-band bottom, and the electron gains up to 0.09 eV by exchange with itself."]}, "run_times": {"this_property": ["Our DFT code, r²SCAN single point, 2 runs (20 atoms): 14 s (24 k-points) and 29 s (90 k-points) on 4 vCPUs (Intel Xeon 6975P-C).", "Our DFT code, r²SCAN single point with band energies, 4 runs (20 atoms): from 12 s (32 k-points, bands at 4 k-points) to 36 s (24 k-points, bands at 57 k-points) on 4 vCPUs, summing to 1.8 min.", "Our DFT code, HSE06 single point with band energies (20 atoms, 32 k-points, bands at 4 k-points): 2.2 min on 32 vCPUs (AMD EPYC).", "Our DFT code, r²SCAN DFPT Γ-point phonons, permittivity and Born charges with their ground state (20 atoms, 72 k-points, further k-points of its own for the field's response): 2.7 min on 16 vCPUs (AMD EPYC).", "pydefect, finite-size charge corrections, 8 runs: 2 to 4 s each on 4 vCPUs (AMD EPYC), summing to 26 s.", "Its runs, timed or not, include those on the perfect crystal, and the semilocal search for the defect's structures."]}}